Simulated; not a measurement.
{"formula": "MoO3", "space_group": "Pna2_1", "property": "elastic stiffness", "method": {"name": "r²SCAN, from the stresses under small strains with the atoms relaxed, at 0 K", "program": "dft", "known_error": "In our tests of r²SCAN on semiconductors and insulators without moments, the bulk modulus was typically 6% from the measured one (167 crystals), and the shear modulus 4%, mostly too high (57)."}, "notes": ["The remaining notes are on the crystal's structure and ground state.", "The gap in r²SCAN is typically 20 to 30% too narrow, by our tests."], "caution": "Some of these results are doubtful; see the notes after them.", "structure": {"cell": {"a": 5.587, "b": 5.423, "c": 7.163}, "sites": [["Mo", "4a", 0.0834, 0.006, 0], ["O", "4a", 0.0083, 0.9309, 0.2479], ["O", "4a", 0.1987, 0.2867, 0.4594], ["O", "4a", 0.2488, 0.271, 0.0362]], "relaxed_in": "r²SCAN", "starting_structure": "a calculated one from the Materials Project"}, "values": {"bulk_modulus_GPa": null, "shear_modulus_GPa": null, "young_modulus_GPa": null, "poisson_ratio": null, "elastically_stable": null, "elastic_constants_GPa": null, "density_g_per_cm3": 4.41}, "measured": ["Measured on MoO3 (molybdite, Pnma): density 4.72 g/cm³ (calculated from X-ray cell).", "Measured on MoO3 (Pnma): density 4.696 g/cm³ (299 K).", "Measured on MoO3 (Pnma): density 4.7 g/cm³ (given as relative density)."], "ground_state": {"method": "r²SCAN", "program": "dft", "energy_above_hull_meV_per_atom": 0, "magnetic_order": "none"}, "notes_on_the_results": {"notes": ["A strain of about 1% moves atoms by up to 0.40 Å, too far for the stresses to be taken as linear in it, so there are no reliable elastic constants. The crystal is very soft along that motion, or unstable. Atoms of the site O3, counting that element's sites in the structure's order, move furthest, one of them roughly along [1−10], under the strain ε₂ = +1%, ε₅ = −1.5% (x along a and y in the plane of a and b).", "A linear fit to the stresses all the same gives, in GPa, C₁₁ = 72.3, C₁₂ = −1.0, C₁₃ = 21.6, C₂₂ = 49.3, C₂₃ = 1.4, C₃₃ = 159, C₄₄ = 58.5, C₅₅ = 17.1, C₆₆ = 28.3 (atoms relaxed under strains of about 1%, x along a and y in the plane of a and b). Hill's mean of those gives a bulk modulus of 31.4 GPa and a shear modulus of 33.9 GPa. These numbers may be far off, and don't count as results.", "The remaining notes are on the crystal's structure and ground state.", "The crystal's relaxation began in space group Pc with 16 atoms in the primitive cell, and ended within 0.03 Å of the higher symmetry of space group Pna2_1."]}, "run_times": {"this_property": ["r²SCAN relaxation in a fixed cell for the elastic constants, 6 runs (16 atoms, 96 k-points): from 20 s (5 steps) to 41 s (6 steps) on 16 vCPUs, summing to 2.6 min."]}}